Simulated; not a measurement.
{"formula": "Co4Ni2Rh3", "space_group": "C2/m", "property": "magnetic ground state among collinear orders", "method": {"name": "r²SCAN", "program": "dft", "known_error": "On metals of V to Ni other than oxides and halides in our tests, it told rightly whether a magnet has a net moment or is an antiferromagnet in 82 of 96, made strong magnets' net moments 14% too large on average, and gave moments to 13 of 22 that have no magnetic order. Its competing phases and elements may have used any of our builds. Put on one zero, their energies agreed within 0.13 meV per atom in nine of ten, but about one magnetic run in fifty ended in another state."}, "notes": ["The moments are spins alone, and a site's is that within a sphere whose radius is about 0.4 of its atom's shortest bond.", "A label such as Co1 counts that element's sites, in the structure's order.", "Moments that are too large can reverse the polarisation's sign, as they do in iron.", "r²SCAN puts the magnetic metals Cr, Fe and Co too low in energy beside many of their compounds, so one that has been made can seem unstable, most of all where that element is among its competing phases.", "In our tests r²SCAN made most magnetic metals' net moments too large, a few by over half. A weak moment can be several times too large, and even a large one may not be real."], "caution": "Some of these results are doubtful; see the notes after them.", "structure": {"cell": {"a": 10.545, "b": 3.673, "c": 5.85, "beta": 107.99}, "sites": [["Co", "4i", 0.1142, 0, 0.6648], ["Co", "4i", 0.3233, 0, 0.9933], ["Ni", "4i", 0.2264, 0, 0.3326], ["Rh", "2a", 0, 0, 0], ["Rh", "4i", 0.4425, 0, 0.6658]], "relaxed_in": "r²SCAN", "starting_structure": "a calculated one from the Alexandria database"}, "values": {"magnetic_order": "ferromagnetic", "kind_of_order_is_decided_in_this_method": true, "net_moment_μB_per_formula_unit": 11.86, "magnetisation_T": 1.28, "site_moments_μB": {"Co1": 2.12, "Co2": 2.12, "Ni": 0.87, "Rh1": 0.74, "Rh2": 0.8}, "spin_polarisation_at_fermi_level_percent": -55, "list_of_orders": [{"order": "parallel spins", "energy_meV_per_magnetic_atom": 0}, {"order": "spins opposed in none of the Co2–Co2 pairs at 2.42 Å, none of the Ni–Rh2 pairs at 2.50 Å, all at 2.56 Å and none of the Co1–Co1 pairs at 2.57 Å (0.6 μB on Ni and 0.4 μB on Rh)", "energy_meV_per_magnetic_atom": 75}, {"order": "spins opposed in none of the Co2–Co2 pairs at 2.42 Å, none of the Ni–Rh2 pairs at 2.50 Å, none at 2.56 Å and all of the Co1–Co1 pairs at 2.57 Å (0.3 μB on Rh)", "energy_meV_per_magnetic_atom": 83}, {"order": "spins opposed in all of the Co2–Co2 pairs at 2.42 Å, none of the Ni–Rh2 pairs at 2.50 Å, none at 2.56 Å and none of the Co1–Co1 pairs at 2.57 Å (0.6 μB on Rh)", "energy_meV_per_magnetic_atom": 155}]}, "ground_state": {"method": "r²SCAN", "program": "dft", "energy_above_hull_meV_per_atom": 54}, "notes_on_the_results": {"notes": ["By their coarse meshes of k-points, the list's energies can be several meV off.", "The polarisation is averaged over about 0.1 eV, and is negative since it favours the minority spin.", "This is the lowest state found from 43 collinear starts. The list's distances and energies, per Co or Ni atom, are from rougher runs with fewer k-points, on the structure relaxed from parallel spins. With the two compared states relaxed and with the full k-points, the best other state lies 68 meV per Co or Ni atom higher. The list leaves out further states, from +91 up.", "The ground state leaves out spin–orbit coupling, which is strong on Rh, and can change or remove the moments, and with them the order and any gap."]}}